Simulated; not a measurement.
{"formula": "Eu2RhSbO7", "space_group": "Imma", "property": "electric field gradients and quadrupole couplings", "method": {"name": "r²SCAN", "program": "dft", "known_error": "In our tests on 74 crystals, none a known magnet or with a U, 83 quadrupole couplings lay typically 10% from the measured ones, but small ones can be far off, and in four salts with nearly degenerate d orbitals Fe's Mössbauer splittings were mostly 1.6 to 3 times too large."}, "notes": ["The gradients are for atoms at rest. Vzz is the tensor's principal value of largest size. A coupling is the size of eQVzz/h, for the isotope's tabulated quadrupole moment Q (Stone, IAEA, INDC(NDS)-0833, 2021). A site's number counts its element's sites in the structure's order.", "Spin–orbit coupling is left out, which can move the gradients at and beside Eu and Sb. In our tests it moved some heavy elements' by next to nothing, and Bi's in Bi₂Se₃ by over half.", "The gradients are those of the magnetic state, whose order, uneven filling of the orbitals or slight distortion can give a site a gradient or an asymmetry that the structure's symmetry forbids. Where it makes a site's atoms differ, the largest is given. An NQR line leaves out the hyperfine field of that order, which would split it.", "The remaining notes are on the crystal's structure and ground state.", "r²SCAN can make the volume of a compound of divalent Eu 5% too small. It also binds trivalent Eu too weakly, by about 0.6 eV for each Eu atom beyond its usual error, in our test against measurement.", "r²SCAN can choose the wrong magnetic order in a metal."], "caution": "Some of these results are doubtful; see the notes after them.", "values": {"sites": {"Eu1": {"Vzz_1e21_V_per_m2": null}, "Eu2": {"Vzz_1e21_V_per_m2": null}, "Rh": {"Vzz_1e21_V_per_m2": 6.17, "asymmetry": 0.26}, "Sb": {"Vzz_1e21_V_per_m2": 10.1, "asymmetry": 0.36, "Vzz_axis": "at 86° to its shortest bond (to O)", "isotope": "121Sb", "quadrupole_coupling_size_MHz": 132, "highest_NQR_line_MHz": 38.8}, "O1": {"Vzz_1e21_V_per_m2": -0.1, "asymmetry": 0.68, "isotope": "17O", "quadrupole_coupling_size_MHz": 0.062, "highest_NQR_line_MHz": 0.017}, "O2": {"Vzz_1e21_V_per_m2": 8.09, "asymmetry": 0.83, "isotope": "17O", "quadrupole_coupling_size_MHz": 5.01, "highest_NQR_line_MHz": 1.36}, "O3": {"Vzz_1e21_V_per_m2": 6.67, "asymmetry": 0.32, "isotope": "17O", "quadrupole_coupling_size_MHz": 4.13, "highest_NQR_line_MHz": 1.22}, "O4": {"Vzz_1e21_V_per_m2": 8.87, "asymmetry": 0.93, "isotope": "17O", "quadrupole_coupling_size_MHz": 5.49, "highest_NQR_line_MHz": 1.47}}}, "structure": {"cell": {"a": 7.277, "b": 7.416, "c": 10.355}, "sites": [["Eu", "4a", 0, 0, 0], ["Eu", "4c", 0.25, 0.25, 0.25], ["Rh", "4d", 0.25, 0.25, 0.75], ["Sb", "4b", 0, 0, 0.5], ["O", "4e", 0, 0.25, 0.125], ["O", "4e", 0, 0.25, 0.4255], ["O", "4e", 0, 0.25, 0.833], ["O", "16j", 0.2023, 0.0405, 0.6248]], "relaxed_in": "r²SCAN", "starting_structure": "a guess, made by putting other elements into another crystal's structure, and relaxing or resizing it with learned potentials"}, "ground_state": {"method": "r²SCAN", "program": "dft", "energy_above_hull_meV_per_atom": 0, "magnetic_order": "ferromagnetic"}, "notes_on_the_results": {"notes": ["In 10²¹ V/m², Vzz comes out as −16.2 (asymmetry 0.18) at Eu1 and −17.9 (asymmetry 0.31) at Eu2. That isn't given as a value, since the f shell isn't half full, and this calculation can't be relied on for which of its orbitals are filled.", "By Löwdin's projections, Sb's p orbital along the axis of Vzz holds 0.58 electrons, and the two across it 0.59 each on average. These counts move charge from anions to cations, so they compare only between sites with like neighbours, and to about 0.03 electron. In our tests an imbalance of under 0.2 electron followed the gradient poorly.", "At Rh, O1, O2, O3 and O4, a coarser mesh of k-points may change the gradient by up to a quarter, or by 0.04 × 10²¹ V/m² where it is small.", "Where the asymmetry is near 1, Vzz's sign and axis say little.", "The remaining notes are on the crystal's structure and ground state.", "Its Eu has a moment of about 6 μB, which marks it as trivalent, or nearly so. The real trivalent ion has no moment in its ground state, since its orbital moment, which is left out here, cancels its spin. r²SCAN also puts its one empty majority-spin 4f level at or just above the Fermi level, which closes any real gap or makes it far too narrow.", "r²SCAN puts europium's filled 4f states too high, which often closes a gap, and then makes its magnetic order unreliable. In that functional the crystal's electrons nearly fill whole bands, so the real one may well be a semiconductor."]}, "run_times": {"this_property": ["r²SCAN single point with electric field gradients, 2 runs (22 atoms, spin-polarised): 3.4 min (7×7×7 k-mesh) and 6.7 min (9×9×9 k-mesh) on 16 vCPUs (Intel Xeon).", "r²SCAN single point (22 atoms, 384 k-points, spin-polarised): 2.7 min on 16 vCPUs (Intel Xeon).", "Together these used 3.4 vCPU-hours."]}}